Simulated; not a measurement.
{"formula": "Ti6NbIn", "space_group": "Pm-3", "property": "magnetic ground state among collinear orders", "method": {"name": "r²SCAN", "program": "dft", "known_error": "On metals with no moment on V to Ni or in an f shell in our tests, it told rightly whether a magnet has a net moment or is an antiferromagnet in 4 of 7, gave moments to 7 of 18 that have no magnetic order, and made weak magnets' moments several times too large. Its competing phases and elements may have used any of our builds. Put on one zero, their energies agreed within 0.13 meV per atom in nine of ten, but about one magnetic run in fifty ended in another state."}, "notes": ["The moments are spins alone, and a site's is that within a sphere whose radius is about 0.4 of its atom's shortest bond.", "r²SCAN can give a metal moments that are too large, or that the real one lacks, and can choose the wrong order."], "caution": "Some of these results are doubtful; see the notes after them.", "structure": {"cell": {"a": 5.233}, "sites": [["Ti", "6f", 0.2486, 0, 0.5], ["Nb", "1a", 0, 0, 0], ["In", "1b", 0.5, 0.5, 0.5]], "relaxed_in": "r²SCAN", "starting_structure": "a calculated one from the Alexandria database"}, "values": {"magnetic_order": "antiferromagnetic", "kind_of_order_is_decided_in_this_method": true, "net_moment_μB_per_formula_unit": 0.0, "site_moments_μB": {"Ti": [0.52, -0.52], "Nb": [0.03, -0.03]}, "list_of_orders": [{"order": "the ground state's order (spins opposed in all of the Ti–Ti pairs at 2.60 Å, none at 2.64 Å, half at 3.21 Å and half at 4.89 Å)", "energy_meV_per_magnetic_atom": -7.2}, {"order": "parallel spins", "energy_meV_per_magnetic_atom": 0}, {"order": "spins opposed in 1/3 of the Ti–Ti pairs at 2.60 Å, none at 2.64 Å, 2/3 at 3.21 Å and 2/3 at 4.89 Å", "energy_meV_per_magnetic_atom": 4.4}, {"order": "spins opposed in 1/3 of the Ti–Ti pairs at 2.60 Å, none at 2.64 Å, 2/3 at 3.21 Å and 1/3 at 4.89 Å", "energy_meV_per_magnetic_atom": 5.1}]}, "ground_state": {"method": "r²SCAN", "program": "dft", "energy_above_hull_meV_per_atom": 62}, "notes_on_the_results": {"notes": ["By their coarse meshes of k-points, the list's energies can be several meV off.", "Spins are opposed in all of the Ti–Ti pairs at 2.60 Å and in none at 2.63 Å. The spins form (111) layers 1.5 Å apart, two up and two down.", "This is the lowest state found from 13 collinear starts. The list's distances and energies, per Ti, are from rougher runs with fewer k-points, on the structure relaxed from parallel spins. With the two compared states relaxed and with the full k-points, this state lies 8.7 meV per Ti below parallel spins. The list leaves out further states, from +11.5 up.", "In its magnetic order, a distortion strains the crystal by up to 0.4% and shifts atoms by up to 0.02 Å, which is averaged out in the structure that is given."]}}